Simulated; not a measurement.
{"formula": "BaTiSi3O9", "space_group": "P-6c2", "property": "relaxed structure and ground state", "method": {"name": "BEEF-vdW", "program": "VASP 6.6.1", "in_general": "The crystal is relaxed with density functional theory in VASP, a plane-wave PAW code, using BEEF-vdW, a nonlocal van der Waals functional that was trained on molecules, solids and surfaces, with spin. DFT starts from a learned potential's guess (PET-MAD or PET-OMat) where that lies near the starting structure, and from the starting structure too where the guess goes far. A few collinear magnetic orders are tried wherever a moment survives, and the relaxation keeps the starting symmetry unless such an order lowers it. All this is at 0 K, for perfectly ordered crystals, without zero-point energy, spin–orbit coupling or a Hubbard U. VASP gives the energies, forces and stresses, and our own optimiser moves the atoms and the cell, with the stress corrected for the finite cutoff."}, "structure": {"cell": {"a": 6.731, "c": 9.876}, "sites": [["Ba", "2a", 0, 0, 0], ["Ti", "2c", "1/3", "2/3", 0], ["Si", "6k", 0.4496, 0.0454, 0.25], ["O", "6k", 0.4128, 0.2717, 0.25], ["O", "12l", 0.0954, 0.4219, 0.1132]], "relaxed_in": "BEEF-vdW", "starting_structure": "a measured one from the Crystallography Open Database", "before_relaxation": {"space_group": "P-6c2", "cell": {"a": 6.641, "c": 9.759}, "sites": [["Ba", "2a", 0, 0, 0], ["Ti", "2c", "1/3", "2/3", 0], ["Si", "6k", 0.4484, 0.0439, 0.25], ["O", "6k", 0.4132, 0.2726, 0.25], ["O", "12l", 0.0969, 0.4213, 0.1128]]}}, "values": {"volume_Å3_per_atom": 13.84, "density_g_per_cm3": 3.54, "formation_energy_eV_per_atom": -2.962, "band_gap_eV": 3.07, "least_direct_gap_eV": 3.1, "magnetic_order": "none"}, "measured": ["Measured at an unlisted temperature: a = 6.641 Å and c = 9.759 Å (Fischer, Zeitschrift für Kristallographie 129, 222, 1969; COD 9008168). The relaxed volume is 4.0% larger. In the measured cell, the relaxed fractional coordinates put every atom within 0.02 Å of its measured place."], "notes_on_the_results": {"notes": ["Relaxed BaTiSi₃O₉: space group P-6c2, 28 atoms in the primitive cell, 13.84 Å³ per atom, 3.54 g/cm³", "Neighbours: Ba has 12 O (6 at 2.81 and 6 at 3.48 Å). Ti has 6 O at 1.97 Å [TiO₆ octahedron]. Si has 4 O (2 at 1.62, 1 at 1.65 and 1 at 1.66 Å) [SiO₄ tetrahedron, angles 106 to 113°]. O1 has 2 Si at 1.65 and 1.66 Å (132° apart) and 2 Ba at 3.48 Å. O2 has 1 Si at 1.62 Å, 1 Ti at 1.97 Å (Si–O–Ti 137°) and 1 Ba at 2.81 Å. The shortest Si–Si distance is 3.03 Å, Ti–Si 3.35 Å, Ba–Si 3.80 Å and Ba–Ti 3.89 Å.", "Formation energy: −2.962 eV per atom, from bcc Ba (space group Im-3m), hcp Ti (space group P6_3/mmc), Si (space group Fd-3m) and O₂ molecules.", "Magnetism: no moments survive from a start with parallel spins.", "Band gap (BEEF-vdW): 3.07 eV, indirect, from M to Γ. The least direct gap is 3.10 eV, at M."]}, "run_times": {"this_calculation": ["VASP, BEEF-vdW single point, 2 runs (28 atoms): 93 s (18 k-points, spin-polarised, light settings) and 2.2 min (75 k-points) on 32 vCPUs (AMD EPYC).", "The learned potential PET-OMat, finite-difference Hessian to precondition DFT's relaxation (28 atoms): 11 s on 4 vCPUs (AMD EPYC).", "VASP, BEEF-vdW relaxation (28 atoms, 18 k-points, 3 steps): 4.7 min on 32 vCPUs (AMD EPYC).", "VASP, BEEF-vdW single point with band energies (28 atoms, 48 k-points, bands at 45 k-points): 5.0 min on 32 vCPUs (AMD EPYC).", "Together these used 7.2 vCPU-hours."]}}